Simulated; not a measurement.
{"formula": "KTl2Co2F7", "space_group": "C2", "property": "altermagnetism and spin splitting", "method": {"name": "r²SCAN+U (U = 2.3 eV on Co)", "program": "dft", "known_error": "Its classing of a given order agreed with a second analysis for all 137 antiferromagnets in our tests, so it is as sure as the calculated order and structure."}, "notes": ["The values leave out spin–orbit coupling.", "The remaining notes are on the crystal's structure and ground state.", "The crystal's structure is within 0.1 Å of space group C2/m.", "In our tests on five chlorides and bromides, the gap in r²SCAN with a U was up to 1.5 eV too narrow. We have tested no fluoride, whose gap may be several eV too narrow.", "With spin–orbit coupling a gap in r²SCAN+U is usually too narrow, so it needn't be nearer the real one than the gap without.", "r²SCAN+U can choose the wrong magnetic order, or give one to a crystal that really has none.", "With a U, an order of the d orbitals can distort a crystal far more than it really does."], "structure": {"cell": {"a": 22.125, "b": 4.093, "c": 4.092, "beta": 97.4}, "sites": [["K", "2a", 0, 0, 0], ["Tl", "4c", 0.1865, 0.0084, 0.1602], ["Co", "4c", 0.0926, 0.5047, 0.5642], ["F", "2b", 0, 0.5072, 0.5], ["F", "4c", 0.091, 0.0037, 0.5572], ["F", "4c", 0.0908, 0.5021, 0.0609], ["F", "4c", 0.1845, 0.4977, 0.6082]], "relaxed_in": "r²SCAN+U (U = 2.3 eV on Co)", "starting_structure": "a calculated one from the Alexandria database"}, "values": {"is_altermagnet": false, "largest_spin_moment_within_a_sphere_μB": 2.62, "best_other_order_less_best_altermagnet_meV_per_magnetic_atom": -31}, "ground_state": {"method": "r²SCAN+U", "program": "dft", "energy_above_hull_meV_per_atom": 0, "magnetic_order": "antiferromagnetic"}, "notes_on_the_results": {"notes": ["In the calculated order, spins are opposed in all of the Co–Co pairs at 4.07 Å and in all at 4.09 Å. The real crystal's pattern can be another.", "It isn't an altermagnet, since a translation takes one spin's atoms to the other's, which makes the two spins' bands the same at every k-point. Of the orders that were searched, the best altermagnet lies 31 meV per Co higher. That compares the best order of each sort on the structure and k-points of the search's rougher runs, and so leaves out what each gains by relaxing.", "The remaining notes are on the crystal's structure and ground state.", "The crystal's relaxation began in space group I4/mmm with 12 atoms in the primitive cell, and didn't keep that symmetry."]}}